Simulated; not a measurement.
{"material": "amorphous Ge₃₁Sb₁₄Se₅₅", "nominal_atomic_percent": {"Ge": 31.0, "Sb": 14.0, "Se": 55.0}, "how_its_cells_were_made": "A learned potential (a NEP) cooled 6 melts of about 100 atoms (starting temperature 1200 K) at 0.7 K/ps, under 0.3 GPa, and another, PET-MAD, annealed them. VASP, in r²SCAN+rVV10 without spin, then relaxed each glass's atoms and volume at 0 K. The melts were cooled under a load, which was chosen to bring six trial glasses near their measured densities. So fast a quench leaves more disorder than a real glass has, and the composition may really crystallise or unmix.", "cell": "Number 2 of 6. One cell's values scatter about the glass's.", "atoms_in_the_cell": {"Ge": 31, "Sb": 14, "Se": 55}, "structure": {"method": "A learned potential's quench, last relaxed in r²SCAN+rVV10 by our DFT code.", "cubic_cell_side_angstrom": 14.111, "positions_angstrom": {"Ge": [[11.3, 11.09, 3.16], [12.61, 2.25, 9.64], [4.21, 13.95, 4.45], [13.45, 9.8, 3.36], [7.23, 7.65, 13.66], [0.17, 5.12, 11.6], [2.96, 4.02, 13.04], [6.18, 3.2, 5.68], [8.19, 8.89, 2.92], [0.88, 9.68, 10.64], [8.62, 6.99, 8.91], [10.57, 12.26, 5.3], [11.86, 12.75, 10.55], [7.32, 10.88, 4.35], [7.93, 4.95, 6.22], [8.91, 10.0, 11.33], [0.14, 12.0, 10.0], [7.43, 1.42, 13.57], [10.0, 13.11, 0.43], [2.61, 11.14, 13.25], [13.81, 2.72, 6.28], [9.95, 2.2, 2.65], [6.46, 0.81, 4.95], [4.32, 13.8, 0.94], [3.83, 7.13, 13.24], [12.48, 10.72, 6.73], [13.15, 10.5, 14.08], [5.12, 4.82, 9.15], [1.4, 13.84, 6.93], [9.39, 5.56, 1.98], [11.13, 4.68, 7.53]], "Sb": [[8.64, 13.96, 3.64], [8.49, 10.99, 8.78], [8.02, 1.29, 10.29], [10.93, 11.37, 12.65], [12.64, 5.17, 3.78], [1.56, 6.88, 1.71], [1.31, 1.21, 11.85], [2.04, 1.29, 3.65], [2.59, 5.15, 5.4], [2.57, 9.81, 5.24], [12.49, 7.64, 9.81], [5.69, 0.06, 8.91], [6.1, 7.34, 5.82], [1.58, 11.33, 2.9]], "Se": [[9.3, 6.49, 13.9], [9.44, 6.98, 3.87], [0.37, 13.59, 4.6], [10.52, 6.99, 7.42], [0.97, 4.63, 2.97], [10.96, 3.94, 9.8], [12.54, 1.13, 7.57], [13.21, 7.77, 2.08], [2.11, 0.46, 1.13], [7.93, 12.62, 1.51], [0.71, 3.11, 9.97], [10.1, 9.68, 1.58], [2.04, 2.59, 6.55], [6.97, 8.43, 8.12], [9.79, 1.44, 0.19], [7.29, 13.79, 6.88], [5.74, 1.61, 1.14], [3.11, 7.61, 3.75], [3.59, 12.67, 6.36], [9.2, 10.28, 5.86], [6.19, 11.72, 9.74], [3.76, 2.1, 11.88], [0.85, 8.01, 8.95], [2.0, 13.55, 10.03], [13.51, 8.8, 5.57], [9.53, 7.61, 11.03], [4.19, 4.98, 0.63], [5.27, 9.9, 5.71], [7.19, 3.17, 12.03], [13.45, 4.95, 7.1], [5.01, 2.78, 7.74], [7.96, 3.73, 2.45], [7.5, 13.63, 12.17], [4.59, 4.14, 4.08], [2.65, 9.71, 1.02], [0.54, 11.53, 7.62], [11.97, 13.03, 1.8], [7.69, 4.76, 8.79], [0.47, 12.22, 13.01], [6.31, 7.86, 1.71], [12.13, 0.87, 11.5], [7.32, 9.97, 13.09], [5.9, 6.73, 11.93], [3.13, 9.78, 11.36], [11.65, 9.98, 8.99], [11.56, 4.65, 1.47], [12.75, 2.5, 4.2], [4.48, 12.6, 13.02], [13.55, 8.6, 12.26], [10.12, 13.17, 8.95], [4.76, 12.32, 2.76], [0.66, 3.81, 13.66], [9.84, 3.43, 6.01], [2.63, 5.74, 11.35], [4.18, 6.46, 7.37]]}}, "density": {"method": "The volume that VASP's r²SCAN+rVV10 gave after the learned potential's quench.", "known_error": "It was about 4% under the measured density in 32 chalcogenide glasses and films.", "g_per_cm3": 4.91}, "thermal_conductivity": {"method": "Calculated by the harmonic theory of Allen and Feldman, in r²SCAN+rVV10 without spin, by our plane-wave PAW DFT code. That relaxed the cell's atoms again at its volume, to 0.003 eV/Å, and found its force constants by perturbation theory, at 300 eV and Γ. They were interpolated to 4×4×4 wavevectors, with the long-ranged forces of the Born charges. A mode's diffusivity sums its couplings to the others by the heat flux, and we gave that sum's delta function a Gaussian's standard deviation of 0.39 meV, which is four spacings of the lower half of the modes. The modes have Bose–Einstein statistics, and the structure is frozen at every temperature. Anharmonicity, the long free paths of sound waves, any electrons' heat and a film's interfaces are left out.", "known_error": "It usually reads low, and it failed its check on changes. For about 35 chalcogenide glasses and films at room temperature, it gave a median of about 0.75 of the measured value, and 0.6 to 1.15 for eight in ten. Most bulk selenides read about 0.7, as did Ge₂Sb₂Te₅, the best-measured film, while one laboratory's films and two Te-rich glasses mostly read high. It followed the changes among bulk Ge–Ga–Se glasses, but among like tellurides it did worse than assuming none. Other temperatures are unchecked, and many such glasses soften or crystallise below 600 K.", "at_300_k_w_per_m_k": 0.184, "along_x_y_and_z_at_300_k_w_per_m_k": [0.189, 0.183, 0.179], "by_temperature_w_per_m_k": {"100 K": 0.164, "150 K": 0.176, "200 K": 0.18, "250 K": 0.183, "300 K": 0.184, "400 K": 0.185, "500 K": 0.186, "600 K": 0.186}}, "dielectric_response": {"method": "Perturbation theory in r²SCAN+rVV10 by our DFT code, on one shifted k-point, with the ions' part from the harmonic modes at Γ. One soft mode can dominate that part in a cell.", "known_error": "These weren't checked against measurements, and defect levels in a quenched cell's gap can inflate them. In 99 chalcogenide cells the electronic constant was a median 6% above that of a method in VASP, and the static one 9%. In this cell, the program warned that the k-points may be too few for this response.", "electronic_dielectric_constant": 11.6, "static_dielectric_constant": 27.0, "mean_born_charges_e": {"Ge": 2.22, "Sb": 2.8, "Se": -1.96}}, "run_times": ["r²SCAN+rVV10 relaxation, perturbation theory with a field and Allen–Feldman sums in our DFT code (100 atoms): 1,065 s on 16 vCPUs (AMD EPYC)."]}